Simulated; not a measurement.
{"kind": "a ferroelectric domain wall in a random alloy", "material": "Zn₀.₈₃₃Cd₀.₁₆₇O", "phase": "wurtzite (P6₃mc), whose non-polar parent has flat hexagonal layers. That phase is assumed, and needn't be the stable one, nor switch in practice", "condition": "on its own relaxed lattice", "wall": "180° wall on (11-20), the armchair inversion boundary", "method": "Plane-wave PAW DFT at 0 K, with no applied field and no zero-point energy, in the DFT code, whose builds are named with the runs below. The main method is r²SCAN+rVV10, on whose forces the structures were relaxed. The periodic cell has 240 sites and two walls, and is 25 Å long. It holds one random arrangement (number 1), with the guests spread evenly over the planes, and its lattice is the single domain's, relaxed in the host's shape. The wall's energy is the mean of four walls, from two cells in which the domains have changed places, so that the alloy's local preference for either domain cancels. One wall was then put at four places, 1.6 Å apart, which climbing elastic bands join, with the wall held flat, so that all the rows of atoms in one plane reverse together. A wall that moves row by row meets lower barriers. The learned potential PET-MAD proposed starts and steps. It relaxed 6 shaken copies of each single domain, 11 of each place of the wall and several starting paths for each band, and DFT tried the lowest. A copy of a single domain in which a row had reversed wasn't counted, though in a rich alloy one can be lower. The values in r²SCAN, PBEsol, LDA and HSE06 are single points on the main method's structures, stretched as each one's lattice of the pure host is, which tend to agree better than separate relaxations would. In a rich alloy the pure host's stretch leaves the other methods under stress. The DFT code's energies are on a shifted 2×2×1 k-mesh, at a cutoff of 540 eV (510 in HSE06). Its search for lower electronic states was on for each of those points, which were closed shells, without spin.", "numerical_checks": "One arrangement in a small cell is only a sample. Along one series of AlScN the wall's energy strayed from a smooth trend by up to about 20%. Barriers hold only for the cell that is named, since in AlN eight lone defects' effects on one changed by 100% of their mean size, on average, in a cell of twice the area.", "series": ["The 180° wall on (11-20), the armchair inversion boundary, in ZnO alloyed with Cd, in arrangement 1, changing the share of its Zn that is replaced", "The 180° wall on (11-20), the armchair inversion boundary, in ZnO with about 17% of its Zn replaced, in arrangement 1, changing the guests"], "lab_check": "No measured barrier or binding energy was found, nor any directly measured wall energy, so those are unchecked. The main method met five of six marks on walls' structure and gap, which were set beforehand. At GaN's (10-10) wall one domain's Ga layers lie 7.5 pm along c from the other's N layers, against a measured 8 ± 1 (7% less), and the wall expands by 4.7 pm, against 0 ± 4, which is the miss (1.7% of the planes' spacing; Labat et al., doi:10.1021/acsnano.5b03857). That plane is lower than (11-20), as is seen. The gap there is unchanged within 0.4%, where luminescence suggests a fall of 0.55% (arXiv:1607.04036). That met its mark only barely, so small changes of a gap shouldn't be trusted. In GaN with 31% Sc, the steps between facing columns are 2% larger for the metals, and 15% smaller for N, than those imaged in a film that its authors modelled at that share (arXiv:2312.08645).", "wall_energy_mJ_per_m2": {"r²SCAN+rVV10": 195, "r²SCAN": 176, "PBEsol": 170, "LDA": 197, "HSE06": 154}, "mean_barrier_of_the_three_steps_in_both_directions_mJ_per_m2": {"r²SCAN+rVV10": 133, "r²SCAN": 132, "PBEsol": 129, "LDA": 143, "HSE06": 133}, "agreement": "The methods agree on the sign of the wall's energy, and span 22% of the largest value. The methods agree on the sign of the mean barrier to one step of the wall, and span 10% of the largest value.", "frame": "The wall lies in the xy plane, with the domain A above it and B below, and a step moves it upwards, so that B grows. From the non-polar parent, A's cations are shifted against its anions towards +x, and B's towards −x, and at a 90° wall both towards +z as well. A row is a line of atoms along x.", "steps": [{"band": 1, "cations_in_the_rows_that_reverse": {"Zn": 7, "Cd": 1}, "barrier_upwards_and_downwards_eV": {"r²SCAN+rVV10": [1.127, 1.099], "r²SCAN": [1.124, 1.101], "PBEsol": [1.097, 1.084], "LDA": [1.176, 1.163], "HSE06": [1.13, 1.113]}}, {"band": 2, "cations_in_the_rows_that_reverse": {"Zn": 6, "Cd": 2}, "barrier_upwards_and_downwards_eV": {"r²SCAN+rVV10": [0.879, 0.794], "r²SCAN": [0.87, 0.787], "PBEsol": [0.863, 0.778], "LDA": [0.934, 0.84], "HSE06": [0.872, 0.798]}}, {"band": 3, "cations_in_the_rows_that_reverse": {"Zn": 7, "Cd": 1}, "barrier_upwards_and_downwards_eV": {"r²SCAN+rVV10": [1.002, 1.079], "r²SCAN": [1.005, 1.076], "PBEsol": [0.983, 1.04], "LDA": [1.057, 1.118], "HSE06": [1.037, 1.093]}}], "in_r²SCAN+rVV10": {"lattice_Å": {"a": 3.287, "c": 5.273}, "shift_between_the_domains_as_a_share_of_the_pure_host's": 1.005, "wall's_area_in_the_cell_Å2": 120.1, "pure_host's_wall_energy_mJ_per_m2": 213, "bonds_and_charges": {"about": "An ion's neighbours are the counter-ions within 1.27 times the mean of its three shortest bonds.", "in_a_single_domain": {"Zn": {"ions_by_number_of_neighbours": {"4": 100}, "shortest_mean_longest_bond_Å": [1.93, 1.972, 2.025], "least_and_most_Bader_charge": [1.28, 1.3]}, "O": {"least_and_most_Bader_charge": [-1.29, -1.24]}, "Cd": {"ions_by_number_of_neighbours": {"4": 20}, "shortest_mean_longest_bond_Å": [2.142, 2.169, 2.191], "least_and_most_Bader_charge": [1.2, 1.22]}}, "within_2.9_Å_of_the_walls": {"Zn": {"ions_by_number_of_neighbours": {"4": 54}, "shortest_mean_longest_bond_Å": [1.92, 1.971, 2.083], "least_and_most_Bader_charge": [1.27, 1.3]}, "O": {"least_and_most_Bader_charge": [-1.29, -1.23]}, "Cd": {"ions_by_number_of_neighbours": {"4": 10}, "shortest_mean_longest_bond_Å": [2.114, 2.167, 2.276], "least_and_most_Bader_charge": [1.2, 1.22]}}}}, "gap_on_the_k-mesh,_which_misses_Γ,_in_a_single_domain_and_with_the_walls_eV": {"r²SCAN+rVV10": [1.59, 1.61], "HSE06": [2.75, 2.77]}, "structure_in_r²SCAN+rVV10": {"about": "The atoms within 2.9 Å of the plane where the domains were joined, in Å.", "cell": [[10.546, 0.0, 0.0], [0.0, 11.385, 0.0], [-0.05, 2.912, 24.798]], "atoms": ["Zn -0.389 4.658 -2.524", "Zn 2.120 6.552 -2.442", "O 0.149 6.553 -2.462", "O 2.657 4.643 -2.502", "Zn -0.431 10.355 -2.477", "Zn 2.175 0.875 -2.505", "O 0.199 0.841 -2.540", "O 2.675 10.368 -2.495", "Cd 4.841 4.627 -2.564", "Zn 7.566 6.555 -2.463", "O 5.608 6.634 -2.324", "O 8.166 4.684 -2.578", "Cd 4.850 10.333 -2.598", "Zn 7.609 0.865 -2.602", "O 5.659 0.944 -2.733", "O 8.120 10.338 -2.464", "Zn -0.279 1.825 -0.909", "Zn 2.153 3.698 -0.851", "O 0.129 3.732 -0.863", "O 2.649 1.815 -0.840", "Zn -0.361 7.536 -0.850", "Zn 2.189 9.359 -0.898", "O 0.159 9.399 -0.887", "O 2.751 7.497 -0.851", "Cd 4.918 1.739 -0.893", "Zn 7.716 3.737 -0.911", "O 5.733 3.689 -0.862", "O 8.250 1.876 -1.062", "Zn 4.790 7.530 -0.826", "Zn 7.500 9.316 -0.896", "O 5.481 9.322 -0.817", "O 8.169 7.500 -0.871", "Zn 0.217 10.348 0.841", "Zn 2.703 0.797 0.881", "O -0.155 0.882 0.841", "O 2.240 10.290 0.837", "Zn 0.157 4.678 0.873", "Zn 2.756 6.550 0.896", "O -0.300 6.564 0.871", "O 2.227 4.674 0.865", "Zn 5.452 10.223 0.903", "Cd 8.115 0.858 0.830", "O 4.726 0.621 0.918", "O 7.465 10.224 0.848", "Cd 5.578 4.765 0.971", "Zn 8.212 6.559 0.854", "O 4.751 6.721 0.938", "O 7.837 4.644 0.860", "Zn 0.297 7.493 2.488", "Zn 2.909 9.397 2.442", "O -0.476 9.295 2.326", "O 2.268 7.521 2.535", "Zn 0.273 1.856 2.504", "Zn 2.766 3.733 2.500", "O -0.321 3.743 2.533", "O 2.270 1.820 2.516", "Zn 5.455 7.537 2.541", "Zn 8.108 9.356 2.447", "O 4.884 9.404 2.571", "O 7.423 7.520 2.352", "Cd 5.414 1.762 2.600", "Zn 8.245 3.709 2.546", "O 4.714 3.787 2.666", "O 7.588 1.878 2.636"]}, "run_times": ["r²SCAN+rVV10 relaxation of the unit cell, with starts or steps proposed by the learned potential PET-MAD, and its Berry phases (4 atoms): 22 s on 8 vCPUs (AMD EPYC).", "r²SCAN+rVV10 relaxations and elastic bands of a clean wall in the DFT code, with starts or steps proposed by the learned potential PET-MAD (60 atoms): 844 s on 8 vCPUs (AMD EPYC).", "r²SCAN+rVV10 single points, with a search for lower electronic states (60 atoms): 84 s on 8 vCPUs (AMD EPYC).", "r²SCAN+rVV10 relaxations of the alloy's two single domains, in the DFT code, with starts or steps proposed by the learned potential PET-MAD (240 atoms): 448 s on 16 vCPUs (Intel Xeon).", "r²SCAN+rVV10 relaxations of the alloy with the wall at one place, in the DFT code, with starts or steps proposed by the learned potential PET-MAD, 5 runs (240 atoms): 335 to 1,279 s each on 16 vCPUs (AMD EPYC, Intel Xeon).", "r²SCAN+rVV10 elastic bands of one step of the wall, in the DFT code, with starts or steps proposed by the learned potential PET-MAD, 3 runs (240 atoms): 4,769 to 6,541 s each on 16 vCPUs (AMD EPYC, Intel Xeon).", "r²SCAN+rVV10 single points, with a search for lower electronic states (240 atoms): 3,317 s on 16 vCPUs (Intel Xeon).", "r²SCAN relaxation of the unit cell, with starts or steps proposed by the learned potential PET-MAD, and its Berry phases (4 atoms): 23 s on 8 vCPUs (AMD EPYC).", "r²SCAN single points, with a search for lower electronic states (240 atoms): 793 s on 16 vCPUs (AMD EPYC).", "PBEsol relaxation of the unit cell, with starts or steps proposed by the learned potential PET-MAD, and its Berry phases (4 atoms): 19 s on 8 vCPUs (AMD EPYC).", "PBEsol single points, with a search for lower electronic states (240 atoms): 518 s on 16 vCPUs (AMD EPYC).", "LDA relaxation of the unit cell, with starts or steps proposed by the learned potential PET-MAD, and its Berry phases (4 atoms): 22 s on 8 vCPUs (AMD EPYC).", "LDA single points, with a search for lower electronic states (240 atoms): 752 s on 16 vCPUs (AMD EPYC).", "HSE06 relaxation of the unit cell, with starts or steps proposed by the learned potential PET-MAD (4 atoms): 25 s on 8 vCPUs (AMD EPYC).", "HSE06 single points, with a search for lower electronic states (240 atoms): 324 s on one H100."]}